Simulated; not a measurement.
{"formula": "Cs2RbGe2Br7", "space_group": "C2/m", "property": "point defect", "of": {"defect": "interstitial Ge"}, "method": {"name": "r²SCAN+rVV10 supercell at one k-point, searched from several starting structures in PBEsol, corrected for its size, and set against HSE06's band edges", "program": "VASP 6.6.1, with our DFT code for the band edges and the permittivity, and pydefect 0.10.1 for the correction"}, "notes": ["Charges from +4 to 0 were calculated, in a supercell of 48 atoms whose images lie 11.0 Å apart. There, at one mean-value k-point, away from Γ, VASP relaxed 18 defect structures with PBEsol, and then, with r²SCAN+rVV10, the best at each charge that the defect held. A relaxation stops, often at its first step in the second functional, once it is predicted to gain under 4 meV more in the first or 8 meV in the second, and that gain is counted. One that runs out of steps may have up to 50 meV left. The size correction (after Kumagai and Oba) uses a static permittivity of 19 to 29 by axis.", "The remaining notes are on the crystal's structure and ground state.", "The gap of a halide in r²SCAN+rVV10 is typically 25 to 35% too narrow, by our tests."], "caution": "Some of these results are doubtful; see the notes after them.", "values": {"host_band_gap_eV": 1.77, "stable_charges": [2, 1, 0], "further_charges_may_be_stable": true, "transition_levels": [{"charges": "+2/+1", "above_valence_band_eV": 0.65, "below_conduction_band_eV": 1.12, "kind": "electron localised at the defect"}, {"charges": "+1/0", "above_valence_band_eV": 0.76, "below_conduction_band_eV": 1.01}], "formation_energy_with_fermi_level_at_valence_band_top_eV": {"+2": 0.85, "+1": 1.5, "0": 2.26}, "formation_energy_with_fermi_level_in_mid_gap_eV": 2.26, "growth_for_these_energies": {"chemical_potentials_from_elements_at_0_K_eV": {"Ge": 0.0}, "in_equilibrium_with": ["the phases into which the crystal would decompose, in its place", "elemental Ge", "solid CsGeBr₃ from the Materials Project", "solid CsBr from the Materials Project"]}, "unpaired_electrons": {"+2": 0, "+1": 1, "0": 0}, "capture_of_a_carrier": {"charge_before": 1, "captures": "hole", "zero_phonon_line_eV": 0.65, "relaxation_energy_eV": 1.36, "mean_phonon_energy_meV": 8, "huang_rhys_factor": 181.1, "classical_barrier_to_nonradiative_capture_eV": 0.09, "emission_peak_if_radiative_eV": null, "emission_width_at_300_K_eV": null}}, "structure": {"cell": {"a": 7.816, "b": 7.761, "c": 14.751, "beta": 104.49}, "sites": [["Cs", "4i", 0.179, 0, 0.3608], ["Rb", "2a", 0, 0, 0], ["Ge", "4i", 0.388, 0, 0.8049], ["Br", "2b", 0, 0.5, 0], ["Br", "4i", 0.3012, 0, 0.611], ["Br", "8j", 0.1673, 0.2425, 0.8144]], "relaxed_in": "r²SCAN+rVV10", "starting_structure": "a calculated one from the Alexandria database"}, "ground_state": {"method": "r²SCAN+rVV10", "program": "our DFT code", "energy_above_hull_meV_per_atom": 22, "magnetic_order": "none"}, "notes_on_the_results": {"notes": ["Aligned by the mean electrostatic potential, HSE06's valence-band top lies 0.18 eV below r²SCAN+rVV10's, and its conduction-band bottom 0.19 eV above r²SCAN+rVV10's, whose gap is 1.40 eV with the supercell's settings. Unless it is said below, a deep level stays put while those edges move, so its depth changes by that edge's shift.", "At the level (+2/+1) the electron is localised on a single Ge (one with 3 Br neighbours). Its energy is taken from the orbital that it fills, in the distorted cell with that orbital empty, since r²SCAN would spread it out, and moves with the conduction-band bottom from r²SCAN to HSE06.", "At a charge of +2, it has 3 Br at 2.49 to 2.54 Å, and 2 Br atoms have moved 1.0 Å towards it. At a charge of 0, it has 3 Br at 2.60 to 2.89 Å and 1 Ge at 2.62 Å, and one Ge atom has moved 1.1 Å away from it. At a charge of +1 the defect has the localised electron. 67% of its orbital is on one Ge, with 15% in all on two Br nearby. The Ge's 3 bonds to Br, of 2.49 to 2.54 Å, change by between −0.05 and +1.12 Å. The Ge moves 0.74 Å relative to those neighbours. A bond breaks between one Br and one Ge, which part from 2.49 to 3.61 Å.", "By these energies the crystal can't form from Br₂ at 1000 K and 1 bar (−1.08 eV for Br), so, of the growths that its competing phases allow, the one that needs the least of that gas is taken, whether or not it is the best. These energies put the crystal 23 meV per atom above its competing phases of other formulas, which is within the functional's error, so it is taken as level with them, which narrows the chemical potentials' range or fixes them.", "At a charge of +1 the defect can capture a hole from the valence-band top, which frees 0.65 eV. The atoms then move, by 20.7 amu^½ Å in mass-weighted distance, and give 1.36 eV to phonons, which is more than that, so it gives off no light. Of that relaxation, 0.25 eV is the correction for the cell's size, mostly for the ions' polarisation beyond it. The motion and its forces are only those within the cell. By the forces that set off that motion, the phonons' mean energy is 8 meV, and so the Huang–Rhys factor is 181. The two states' parabolas cross 0.09 eV up, which is the classical barrier to capture without light. Any error in HSE06's gap passes into these energies. Stiff modes rule the phonons' mean energy, so the Huang–Rhys factor is a lower bound. In our tests in GaN, this method's emission peaks were 0.15 to 0.9 eV too low.", "No run was made at a negative charge, since the search stops where PBEsol shows no level of the defect's own for more electrons, so such a state isn't ruled out.", "The charge +1 is stable by only 0.06 eV, which is within this method's error, so it may not be stable at all. Only its likeliest places were calculated, so a lower one may have been missed. Only the nearest neighbours are listed, so longer bonds may be left out."], "on_the_method": {"known_error": "This sort of defect wasn't checked systematically, but donors' levels deeper than 0.1 eV were 0.4 eV from measured ones on average, and anion vacancies' 0.6 eV; formation energies were 0.5 eV off for Schottky and Frenkel pairs, nearly all in halides, and a like calculation of neutral oxygen vacancies was 0.8 eV off."}}, "run_times": {"this_property": ["Our DFT code, r²SCAN single point, 2 runs (12 atoms): 13 s (24 k-points) and 27 s (96 k-points) on 4 vCPUs (Intel Xeon).", "Our DFT code, r²SCAN single point with band energies (12 atoms, 24 k-points, bands at 78 k-points): 15 s on 16 vCPUs (Intel Xeon).", "Our DFT code, r²SCAN single point with band energies, 3 runs (12 atoms): from 19 s (48 k-points, bands at 4 k-points) to 24 s (24 k-points, bands at 30 k-points) on 4 vCPUs (Intel Xeon), summing to 66 s.", "Our DFT code, HSE06 single point (12 atoms, 48 k-points): 2.2 min on 32 vCPUs (Intel Xeon).", "Our DFT code, r²SCAN DFPT Γ-point phonons, permittivity and Born charges with their ground state (12 atoms, 72 k-points, 432-point k-mesh for the density and further k-points of its own for the field's response): 6.2 min on 16 vCPUs (Intel Xeon).", "Our DFT code, r²SCAN DFPT Γ-point phonons with their ground state (12 atoms, 243 k-points): 2.9 min on 16 vCPUs (Intel Xeon).", "pydefect, finite-size charge corrections, 23 runs: 2 to 7 s each on 4 vCPUs (AMD EPYC), summing to 69 s.", "Its runs, timed or not, include those on the perfect crystal, and any on an element, but not those behind its hull of competing phases."]}}